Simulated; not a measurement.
{"formula": "Sr2ZnSbP", "space_group": "P2_1/m", "property": "lattice thermal conductivity", "of": {"temperature_K": 600}, "method": {"name": "the phonons' Boltzmann equation with three-phonon, four-phonon and isotope scattering, and wave-like tunnelling between branches, on forces from r²SCAN+rVV10", "program": "The DFT code, phono3py 4.13 and FourPhonon 1.3, with our own scripts for the force constants", "known_error": "In our test of r²SCAN near 300 K on 44 crystals that are bonded in three dimensions, it lay typically 13% above single crystals' measured values and 50% above polycrystals', and one in ten was off by a factor of 2."}, "notes": ["The crystal is taken as perfectly ordered, and any mixing of its elements on one kind of site, as in a solid solution, would usually lower the conductivity, and greatly if their masses differ widely.", "The conductivity is a mean over directions, for the perfect lattice as it is at 0 K, whether or not that survives to this temperature.", "The force constants were fitted to the forces in 142 randomly displaced supercells, with Born charges found by perturbation theory with r²SCAN.", "The strongest bonds set the cubic forces' share, which says little of a loosely held atom.", "The carriers' medians are weighted by the heat that each mode carries, and that of the free path needn't be the product of the other two. These medians follow whichever modes still carry the heat, so more scattering can raise them.", "The carriers' speed along a direction is only its part that way, and the figures that name no direction are of the mean.", "Branches are counted from the lowest at each wavevector.", "The phonons' mesh has 945 wavevectors, and a listed mode's share of the heat is that of all its equivalent wavevectors together. The modes nearest Γ also stand for the longer waves that the mesh misses, so their shares, and those of the lowest frequencies, depend on the mesh. The four-phonon rates are sampled at random, so the lifetime and share of a mode that is scattered mostly that way can be far off.", "Tunnelling between branches is in the conductivity, and is left out of the shares of the heat and of the medians.", "An element's sites are numbered in the order in which the structure lists them.", "Wavevectors q are in the reciprocal axes of the conventional cell.", "The values leave out spin–orbit coupling.", "The remaining notes are on the crystal's structure and ground state.", "Without spin–orbit coupling, a narrow gap in r²SCAN+rVV10 of a compound of Sb, Te, Hg or Tl can be too wide as well as too narrow."], "values": {"conductivity_W_per_m_K": 1.1, "conductivity_by_axis_W_per_m_K": {"a": 0.74, "b": 1.8, "c": 0.71}, "principal_conductivities_W_per_m_K": [0.7, 0.77, 1.8], "isotopically_pure_conductivity_W_per_m_K": 1.1, "conductivity_in_100_nm_grains_W_per_m_K": 0.91, "conductivity_by_axis_within_one_100_nm_grain_W_per_m_K": {"a": 0.61, "b": 1.5, "c": 0.58}, "frequency_below_which_heat_is_carried_in_100_nm_grains_cm-1": {"50%": 49, "90%": 109}, "percent_of_heat_by_the_lowest_three_branches_in_100_nm_grains": 58, "lattice_thermal_diffusivity_mm2_per_s": 0.79, "isochoric_heat_capacity_MJ_per_m3_K": 1.38, "heat_carriers": {"median_free_path_nm": 9.3, "median_speed_km_per_s": 1.9, "median_lifetime_ps": 4.7, "percent_of_heat_capacity_that_carries_half_the_heat": 1.3}, "heat_carriers_along_the_best_direction": {"median_speed_km_per_s": 1.6, "median_lifetime_ps": 3.9, "percent_of_heat_capacity_that_carries_half_the_heat": 1.3}, "heat_carriers_along_the_worst_direction": {"median_speed_km_per_s": 1.3, "median_lifetime_ps": 6.0, "percent_of_heat_capacity_that_carries_half_the_heat": 0.5}, "frequency_below_which_heat_is_carried_cm-1": {"50%": 40, "90%": 101}, "percent_of_heat_by_frequency_cm-1": {"0 to 20": 20, "20 to 40": 30, "40 to 60": 19, "60 to 80": 11, "80 to 100": 10, "100 to 120": 4, "120 to 140": 2, "over 140": 5}, "percent_of_heat_by_branch": {"1": 21, "2": 21, "3": 23, "4": 4, "5": 3, "6": 2, "7 to 30": 26}, "modes_that_carry_the_most_heat": [{"branch": 3, "at": "q = (0, 1/15, 0)", "equivalent_wavevectors": 2, "frequency_cm-1": 24, "speed_km_per_s": 4.6, "lifetime_ps": 34, "percent_of_heat": 4.2}, {"branch": 3, "at": "q = (1/9, 1/15, 0)", "equivalent_wavevectors": 4, "frequency_cm-1": 30, "speed_km_per_s": 4.2, "lifetime_ps": 17, "percent_of_heat": 2.9}, {"branch": 2, "at": "q = (0, 1/15, 1/7)", "equivalent_wavevectors": 4, "frequency_cm-1": 18, "speed_km_per_s": 2.3, "lifetime_ps": 48, "percent_of_heat": 2.5}, {"branch": 3, "at": "q = (0, 0, 1/7)", "equivalent_wavevectors": 2, "frequency_cm-1": 19, "speed_km_per_s": 3.5, "lifetime_ps": 29, "percent_of_heat": 2.1}, {"branch": 2, "at": "q = (1/9, 0, 0)", "equivalent_wavevectors": 2, "frequency_cm-1": 12, "speed_km_per_s": 2.3, "lifetime_ps": 58, "percent_of_heat": 1.7}, {"branch": 1, "at": "q = (0, 1/15, 0)", "equivalent_wavevectors": 2, "frequency_cm-1": 12, "speed_km_per_s": 2.4, "lifetime_ps": 51, "percent_of_heat": 1.7}, {"branch": 3, "at": "q = (1/9, 0, −1/7)", "equivalent_wavevectors": 2, "frequency_cm-1": 20, "speed_km_per_s": 3.2, "lifetime_ps": 25, "percent_of_heat": 1.5}, {"branch": 1, "at": "q = (0, 1/15, 1/7)", "equivalent_wavevectors": 4, "frequency_cm-1": 15, "speed_km_per_s": 2.2, "lifetime_ps": 22, "percent_of_heat": 1.1}], "heat_capacity_weighted_anharmonic_linewidth_percent_of_frequency": 3.7, "that_linewidth_without_four_phonon_scattering_percent": 2.4, "cubic_forces_at_classical_thermal_displacements_percent_of_harmonic": 29, "four_phonon_percent_of_heat_carrying_phonons_scattering": 18, "tunnelling_percent_of_conductivity": 13}, "structure": {"cell": {"a": 7.528, "b": 4.423, "c": 9.309, "beta": 106.76}, "sites": [["Sr", "2e", 0.1894, 0.25, 0.3951], ["Sr", "2e", 0.2263, 0.25, 0.9698], ["Zn", "2e", 0.5143, 0.25, 0.7379], ["Sb", "2e", 0.6901, 0.25, 0.3018], ["P", "2e", 0.8259, 0.25, 0.8234]], "relaxed_in": "r²SCAN+rVV10", "starting_structure": "a calculated one from the Alexandria database"}, "ground_state": {"method": "r²SCAN+rVV10", "program": "dft", "energy_above_hull_meV_per_atom": 9, "magnetic_order": "none"}, "notes_on_the_results": {"notes": ["The direction of the lowest principal value lies 23° from c.", "The conductivity would be 25% higher without four-phonon scattering, and 1% lower in the relaxation-time approximation.", "Our own correction for the longest sound waves, which phono3py's mesh samples poorly, gives 10% of the conductivity.", "The grains' walls are taken to scatter every phonon. The conductivity in grains includes 0.14 W/(m K) of tunnelling, which was calculated again with the walls' scattering added to the modes' widths. The values by axis within one grain include tunnelling.", "Tunnelling isn't calculated again for the mean values without four-phonon scattering and with one isotope of each element, but is held at 0.14 W/(m K).", "By the fitted force constants, the lowest optical mode at Γ is 51 cm⁻¹, moving the atoms mostly along c, with 46% of its kinetic energy on Sb and 40% on Sr (22% on Sr2 and 18% on Sr1); and the lowest mode of the waves that double the cell, at q = (1/2, 0, 0), is 27 cm⁻¹, moving the atoms mostly along c, with 46% of its kinetic energy on Sr (25% on Sr1 and 21% on Sr2) and 43% on Sb. Under 40 cm⁻¹ the fit can be off by tens of cm⁻¹, and can hide a weak instability. A mode can be low because its atoms are heavy, so these shares needn't show which atom is held most loosely.", "A separate calculation of its harmonic spectrum, by frozen waves, found no imaginary mode at its own wavevectors."]}, "run_times": {"this_property": ["Drawing of randomly displaced supercells: 2 s on 4 vCPUs (AMD EPYC).", "r²SCAN+rVV10 single point, 146 runs: from 7 s (30 atoms, 8 k-points) to 22 s (50 atoms, 2×2×2 k-mesh) on 16 vCPUs (AMD EPYC), summing to 30 min.", "r²SCAN DFPT permittivity and Born charges with their ground state (10 atoms, 72 k-points, 216-point k-mesh for the density and further k-points of its own for the field's response): 2.0 min on 16 vCPUs (AMD EPYC).", "phono3py and FourPhonon, phonon Boltzmann transport with three-phonon scattering and randomly sampled four-phonon processes, after a fit of force constants to given forces (10 atoms, 945 three-phonon q-points): 5.3 min on 16 vCPUs (AMD EPYC).", "Together these used 9.9 vCPU-hours."]}}